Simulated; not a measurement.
{"title": "A matched pair for the selective deposition of Ru: Ru(tmm)(CO)₃, with Si(nPr)(OMe)₃ as the inhibitor, on oxidised Mo and on SiO₂", "precursor": "Ru(tmm)(CO)₃ [tricarbonyl(trimethylenemethane)ruthenium]", "inhibitor": "Si(nPr)(OMe)₃ [trimethoxy(propyl)silane]", "co-reactant": "H₂ [hydrogen]", "series": ["Selective deposition: Ru(tmm)(CO)₃ [tricarbonyl(trimethylenemethane)ruthenium], after Si(nPr)(OMe)₃ [trimethoxy(propyl)silane], on two surfaces. The first is each member in turn, and the second is amorphous SiO₂ with 4.1 OH per nm²", "Selective deposition: Ru(tmm)(CO)₃ [tricarbonyl(trimethylenemethane)ruthenium], after each inhibitor, on two surfaces. The first is amorphous MoO₃ with 4.1 OH per nm² (a model of molybdenum's native oxide), and the second is amorphous SiO₂ with 4.1 OH per nm²"], "method": "Plane-wave PAW DFT, on periodic slabs. Learned potentials quenched any glass and proposed the poses and paths, and r²SCAN+rVV10 refined the lowest, so it gives the structures, bond lengths and charges. The other functionals' energies are single points on those structures, with hybrids only where the slab has a gap. A lower pose or path may exist, and only a few sorts of first reaction were searched. On a layer those were up to three sorts at what is left of the surface, and one attack on the inhibitor.", "known_errors": "Such calculations failed our test of whether they predict a measured selectivity. A kinetic rule, which we fixed beforehand, turned their energies into a call of growth on one surface, on the other, or with no selectivity. It was right for 22 of 50 published cases (44%), where always saying “no selectivity” is right for 25. Of the 25 selective cases it got 6 and had 3 backwards, and it called 9 of the other 25 selective. Where all the functionals agreed it was right for 19 of 38. On 24 further cases it got 11, as does that same guess. This tests the slabs, the energies and that rule together, and says nothing of any one energy's accuracy. The simpler comparisons of rates that are given here weren't tested themselves, and neither they nor the methods' agreement should be read as a forecast of whether or where a film grows. Each surface is one small, ideal patch, which is taken to stay as it is. A rate is that of the most reactive site that was found, however scarce, so a face with few such sites can seem as reactive as one with many. Steps, grain boundaries, dirt, later reactions, the precursor's decomposition in the gas and the growth of nuclei are left out, so a ratio of first steps' rates isn't a film's selectivity. This method's transition states missed our check against measurements: r²SCAN+rVV10 put 18 of 19, mostly of small molecules on silicon and metals, lower against the gas than experiments do, and was off by 0.38 eV on average (76% of their mean size, or 3.7 decades in a rate at 250 °C), and rev-vdW-DF2 by 0.30 eV (59%). A second check judged r²SCAN+rVV10's mean errors by pass marks that we fixed beforehand. Its measurements are mostly of small molecules, and its desorptions mostly of weakly bound ones, near 200 K. The 55 free-energy barriers to desorption from metals were 22% off, mostly too high, which passes, but is no better than guessing one value for all (rev-vdW-DF2 was 30% off, mostly too low, and misses). Without Au and Ag r²SCAN+rVV10's error is 32%, which would miss. The 31 on bare oxides and graphite were 18% off, which passes (rev-vdW-DF2 was 29% off, and misses). The 20 prefactors of desorption were 1.5 decades off, mostly too high, which only just passes, but is no better than guessing one value for all. The 16 free-energy barriers to a first reaction on metals were 26% off, mostly too low, which misses (rev-vdW-DF2 was 26% off, mostly too low, and misses). The 14 free-energy barriers to a layer's decomposition on metals were 51% off, mostly too high, which misses, and is no better than guessing one value for all (rev-vdW-DF2 was 50% off, and misses). The worst was four times too high, in a perfect layer that left its fragments no free site, and 3 more layers gave no value. The 10 chances that a precursor reacts at a collision were 4.2 decades off, too high in 8, which misses, and is no better than guessing one value for all (rev-vdW-DF2 was 4.0 decades off, too high in 8, and misses). About half of those references are our estimates from the dose that saturates a face, whereas the calculation is for its best site. The 12 chances that H₂ or CH₄ reacts at a collision with a metal were 1.6 decades off, too high in 12, which passes (rev-vdW-DF2 was 1.0 decades off, too high in 10, and passes). The 43 full layers' densities were 27% off, which misses. On metals the outcome was right for 42 of 43 molecules that react on heating, and 18 of 27 that leave whole, which misses. Another 5 of its slowest cases hadn't ended. No rate was checked for a precursor of Mo, Ru or Hf, on a native oxide, or for any precursor on a layer. The SiO₂ slab isn't in its lowest form. The values here count from the slab as it was prepared, unless they say otherwise.", "definitions": "Energies are electronic ones, in eV, with no zero-point term. A binding energy, a top and a reaction energy count from the surface and the molecule apart, and are negative where they lie lower. A reaction's top is its highest saddle, or what stands in for one, and its products may lie higher still. Its barrier is that top above the whole molecule's bound state, as it's given. No barrier was searched between that state and the gas or a path's start, so the desorption barrier is taken as the binding's size. A reaction's values are those of the site where its path was followed, and its product may lie lower at another. A table of the fastest reaction's rates takes each method's own fastest at each temperature. But on a layer each reaction's way in from the gas was followed too, and gives the top where it's the harder step. A layer's loss counts from the intact layer, with any co-reactant apart. It's that of one of the better-held molecules, so a weaker one may go sooner, and the last ones later. A method that has no value for it is given r²SCAN+rVV10's in the fates. Those and the uptakes are a freshly dosed layer's, before any co-reactant. A star marks what is bound to the surface, and ·H a molecule or ligand that has taken up a hydrogen.", "rates": {"about": "Rates are by transition-state theory, from each named method's energies on r²SCAN+rVV10's structures, with a value for each temperature. The spread is the range of the methods' logarithms. rev-vdW-DF2 and optB88-vdW are close kin, so their agreement shows little. Gases are ideal, with their translation, rigid rotation, symmetry number and spin. Calculated vibrations are r²SCAN+rVV10's harmonic ones, of the whole molecule and of the surface's light atoms that it engages. A small imaginary one counts as real, and any under 50 cm⁻¹ is raised to that. Estimated vibrations come from a rule of ours, which turns a gas's rigid motions into soft vibrations and is fitted to calculated ones, so their prefactors are only typical ones. On 919 calculated states, most of them outside that fit, it misses the free energy's thermal part by 12% on average (about 13-fold in a rate at 280 °C), and by far more with bulky ligands, so it's shifted to match a like calculated state where there is one. For a bulky precursor that is bonded or reacting on an insulator's layer, that shift instead comes from fits of ours to how tightly its structure is held, made on about 4,000 calculated states. With each face left out in turn, they miss those states' thermal part by 5% on average (about threefold in a rate at 250 °C). They're less sure in the most crowded states, and at a top that is no saddle. Every site is taken to cover 0.2 nm², to match the calculated one, to ignore its neighbours and to trap each molecule that strikes it while it's empty. Desorption follows from that by detailed balance. “At once” marks a constant over kT/h, about 10¹³ s⁻¹, where this theory fails and no spread is given. A reaction's rate is how fast an unreacted site is converted for good, if that were its only reaction. A product can fall back until its by-product leaves, or until a further step uses it up, which is assumed to take a second. Only the time that a site spends unreacted is counted, so a rate can exceed that step's. A layer's group that leaves as a molecule counts as lost only once it's in the gas. The rate includes the wait for a molecule, so it can't exceed the collisions, and methods that all reach that limit may still differ on the barrier. Tunnelling, other conformers and a weakly bound molecule's free gliding are left out, so the spread isn't the whole error. These are single steps on an ideal face, and not rates of growth.", "celsius": [150, 250, 350], "pressures_Pa": {"inhibitor": 100, "co-reactant": 100}}, "surfaces": {"oxidised Mo": {"is": "amorphous MoO₃ with 4.1 OH per nm² (a model of molybdenum's native oxide)", "note": "This is one patch of 1.5 nm² of one glass, whose sites differ from each other and from other patches'. It has a hollow about 5 Å deep. All of its Mo is Mo(VI), where a real native oxide has lower oxides and the metal beneath it, which can take or give electrons.", "slab's_band_edges_from_the_vacuum_eV": {"r²SCAN+rVV10": {"highest_filled": -8.36, "lowest_empty": -6.07}, "HSE06-D3(BJ)": {"highest_filled": -9.15, "lowest_empty": -5.84}}}, "SiO₂": {"is": "amorphous SiO₂ with 4.1 OH per nm²", "note": "This is one patch of 1.5 nm² of one glass, whose sites differ from each other and from other patches'. It has strained small rings, and hollows about 5 Å deep.", "its_form_here": "These are the values of another form of the surface, 0.02 eV below the prepared one in r²SCAN+rVV10, to which it relaxed once a molecule was taken off.", "slab's_band_edges_from_the_vacuum_eV": {"r²SCAN+rVV10": {"highest_filled": -7.92, "lowest_empty": -1.73}, "HSE06-D3(BJ)": {"highest_filled": -8.86, "lowest_empty": -1.55}}}}, "precursor_on_the_clean_surfaces": {"oxidised Mo": {"cell": "1.46 nm², 105 atoms before the gas, 1×1 k-points and 540 eV", "doubts": ["Some of these results are doubtful; see the notes after them."], "whole_molecule": {"held_by": "1 hydrogen bond between its O and the face's H", "shortest_distances_Å": {"its O to the face's H": 2.04}, "bader_charge_of_the_bound_molecule_e": 0.03, "binding_energy_eV": {"r²SCAN+rVV10": -0.77, "rev-vdW-DF2": -0.65, "HSE06-D3(BJ)": -0.72}, "vibrations": "calculated", "desorption": {"log10_prefactor_per_second_at_250_C": 17.3, "log10_rate_constant_per_second": {"r²SCAN+rVV10": [9.4, 10.9, 11.9], "rev-vdW-DF2": [10.8, 12.0, 12.9], "optB88-vdW": [7.7, 9.6, 10.8], "HSE06-D3(BJ)": [11.4, 12.4]}}}, "fastest_reaction_by_r²SCAN+rVV10_at_250_C": {"equation": "O–H* + Ru(tmm)(CO)₃ → O–Ru(CO)₃(tmm·H)*", "doubts": ["Some of these results are doubtful; see the notes after them."], "sort": "addition of the face's O–H to its tmm ligand and its Ru", "lengths_at_its_top_Å": {"O–H, parting": 1.34, "H–C, forming": 1.38, "Ru–O, forming": 3.14}, "bader_charge_of_the_gas's_atoms_at_its_end_e": 0.81, "barrier_eV": {"r²SCAN+rVV10": 0.82, "rev-vdW-DF2": 0.84, "HSE06-D3(BJ)": 0.7}, "top_eV": {"r²SCAN+rVV10": 0.05, "rev-vdW-DF2": 0.18, "optB88-vdW": 0.0, "HSE06-D3(BJ)": -0.02, "ωB97M-V": 0.07, "spread": "0.20 eV"}, "reaction_energy_eV": {"r²SCAN+rVV10": -1.53, "rev-vdW-DF2": -1.27, "optB88-vdW": -1.55, "HSE06-D3(BJ)": -1.53, "ωB97M-V": -1.63, "spread": "0.36 eV (24%)"}, "vibrations": "calculated", "log10_prefactor_per_second_at_250_C": 12.9, "notes_on_the_results": {"doubts": ["Its reaction energy is that of a lower form of the product, to which no way was calculated."]}}, "log10_rate_of_the_fastest_reaction_per_site_per_second": {"r²SCAN+rVV10": [-1.0, -1.0], "rev-vdW-DF2": [-2.5, -2.8, -4.4], "optB88-vdW": [-0.3, -0.5, -2.2], "HSE06-D3(BJ)": [-0.2, -0.5]}, "other_reactions": [{"equation": "Ru(tmm)(CO)₃ → C₇H₅O₃Ru* + H*, by C–H scission", "r²SCAN+rVV10": {"reaction_energy_eV": -1.22}, "notes_on_the_results": {"doubts": ["No path was found."]}}, {"equation": "Ru(tmm)(CO)₃ → Ru(tmm)(CO)₂* + CO", "doubts": ["Its top is the highest structure on the lowest way through all that DFT's search calculated, and may be no true saddle."], "r²SCAN+rVV10": {"reaction_energy_with_the_by_product_in_the_gas_eV": 0.41}}], "notes_on_the_results": {"doubts": ["D3's coefficients for Mo switch near these structures, by a step of about 0.18 eV for each such atom, so HSE06-D3(BJ)'s values are less sure."]}}, "SiO₂": {"cell": "1.45 nm², 101 atoms before the gas, 1×1 k-points and 540 eV", "whole_molecule": {"held_by": "1 hydrogen bond between its O and the face's H", "shortest_distances_Å": {"its O to the face's H": 2.04}, "bader_charge_of_the_bound_molecule_e": 0.04, "binding_energy_eV": {"r²SCAN+rVV10": -0.86, "rev-vdW-DF2": -0.73, "optB88-vdW": -1.06, "HSE06-D3(BJ)": -0.93, "ωB97M-V": -0.89, "spread": "0.33 eV (38%)"}, "vibrations": "calculated", "desorption": {"log10_prefactor_per_second_at_250_C": 17.6, "log10_rate_constant_per_second": {"r²SCAN+rVV10": [8.8, 10.5, 11.6], "rev-vdW-DF2": [10.3, 11.7, 12.7], "optB88-vdW": [6.3, 8.5, 9.9], "HSE06-D3(BJ)": [7.9, 9.8, 11.0], "ωB97M-V": [8.4, 10.2, 11.4], "spread": [4.0, 3.2, 2.8]}}}, "fastest_reaction_by_r²SCAN+rVV10_at_250_C": {"equation": "O–H* + Ru(tmm)(CO)₃ → O–Ru(CO)₃(tmm·H)*", "doubts": ["Some of these results are doubtful; see the notes after them."], "sort": "addition of the face's O–H to its tmm ligand and its Ru", "lengths_at_its_top_Å": {"O–H, parting": 1.51, "H–C, forming": 1.3, "Ru–O, forming": 3.41}, "bader_charge_of_the_gas's_atoms_at_its_end_e": 0.73, "barrier_eV": {"r²SCAN+rVV10": 1.03, "rev-vdW-DF2": 0.96, "optB88-vdW": 0.96, "HSE06-D3(BJ)": 1.05, "ωB97M-V": 1.02, "spread": "0.09 eV (9%)"}, "top_eV": {"r²SCAN+rVV10": 0.17, "rev-vdW-DF2": 0.24, "optB88-vdW": -0.1, "HSE06-D3(BJ)": 0.12, "ωB97M-V": 0.13, "spread": "0.34 eV (200%)"}, "reaction_energy_eV": {"r²SCAN+rVV10": -1.23, "rev-vdW-DF2": -1.05, "optB88-vdW": -1.39, "HSE06-D3(BJ)": -1.19, "ωB97M-V": -1.33, "spread": "0.34 eV (28%)"}, "vibrations": "calculated", "log10_prefactor_per_second_at_250_C": 12.0, "notes_on_the_results": {"doubts": ["By r²SCAN+rVV10 at 250 °C its product mostly falls back, so its rate rests on the assumed further step, and would be higher if that is quicker.", "Its reaction energy is that of a lower form of the product, to which no way was calculated."]}}, "log10_rate_of_the_fastest_reaction_per_site_per_second": {"r²SCAN+rVV10": [-3.4, -3.8, -5.5], "rev-vdW-DF2": [-4.3, -5.5, -6.9], "optB88-vdW": [-0.3, -2.2, -4.2], "HSE06-D3(BJ)": [-2.8, -4.1, -5.8], "ωB97M-V": [-3.0, -3.0, -4.6], "spread": [4.0, 3.3, 2.7]}, "other_reactions": [{"equation": "Ru(tmm)(CO)₃ → Ru(tmm)(CO)₂* + CO", "doubts": ["Some of these results are doubtful; see the notes after them."], "r²SCAN+rVV10": {"reaction_energy_with_the_by_product_in_the_gas_eV": 0.93}, "notes_on_the_results": {"doubts": ["Its saddle is very loose, or another motion's."]}}]}}, "inhibitor_on_the_clean_surfaces": {"oxidised Mo": {"cell": "1.46 nm², 105 atoms before the gas, 1×1 k-points and 540 eV", "doubts": ["Some of these results are doubtful; see the notes after them."], "whole_molecule": {"held_by": "1 hydrogen bond between its O and the face's H", "shortest_distances_Å": {"its O to the face's H": 1.52}, "bader_charge_of_the_bound_molecule_e": 0.09, "binding_energy_eV": {"r²SCAN+rVV10": -1.1, "rev-vdW-DF2": -0.98, "optB88-vdW": -1.21, "HSE06-D3(BJ)": -1.09, "ωB97M-V": -1.04, "spread": "0.23 eV (21%)"}, "vibrations": "calculated", "desorption": {"log10_prefactor_per_second_at_250_C": 19.7, "log10_rate_constant_per_second": {"r²SCAN+rVV10": [7.6, 11.5], "rev-vdW-DF2": [9.0, 11.1, 12.5], "optB88-vdW": [6.3, 8.9, 10.6], "HSE06-D3(BJ)": [7.8, 10.1, 11.6], "ωB97M-V": [8.3, 10.5, 12.0]}}}, "fastest_reaction_by_r²SCAN+rVV10_at_250_C": {"equation": "O–H* + Si(nPr)(OMe)₃ → O–Si(nPr)(OMe)₂* + MeOH", "doubts": ["Some of these results are doubtful; see the notes after them."], "sort": "exchange of its OMe with the face's O–H", "lengths_at_its_top_Å": {"O–H, parting": 2.19, "Si–O, parting": 2.04, "H–O, forming": 0.97, "Si–O, forming": 1.83}, "barrier_eV": {"rev-vdW-DF2": 0.98}, "reaction_energy_with_the_by_product_in_the_gas_eV": {"r²SCAN+rVV10": -0.41, "rev-vdW-DF2": -0.33, "optB88-vdW": -0.56, "HSE06-D3(BJ)": -0.59, "spread": "0.26 eV (63%)"}, "desorption_barrier_of_the_by_product_eV": {"r²SCAN+rVV10": 0.43, "rev-vdW-DF2": 0.33, "optB88-vdW": 0.46, "HSE06-D3(BJ)": 0.3, "spread": "0.16 eV (37%)"}, "vibrations": "calculated", "log10_prefactor_per_second_at_250_C": 11.9, "notes_on_the_results": {"doubts": ["Another proposed path, which might be lower, came to nothing in DFT."]}}, "other_reactions": [{"equation": "Si(nPr)(OMe)₃ → Si(nPr)(OMe)₂* + OMe*", "doubts": ["Some of these results are doubtful; see the notes after them."], "r²SCAN+rVV10": {"reaction_energy_eV": -1.4}, "notes_on_the_results": {"doubts": ["Its top is a constrained structure, and no saddle.", "At 250 °C its product mostly falls back."]}}], "notes_on_the_results": {"doubts": ["D3's coefficients for Mo switch near these structures, by a step of about 0.18 eV for each such atom, so HSE06-D3(BJ)'s values are less sure."]}}, "SiO₂": {"cell": "1.45 nm², 101 atoms before the gas, 1×1 k-points and 540 eV", "whole_molecule": {"held_by": "2 hydrogen bonds between its O and the face's H", "shortest_distances_Å": {"its O to the face's H": 1.68}, "bader_charge_of_the_bound_molecule_e": 0.07, "binding_energy_eV": {"r²SCAN+rVV10": -1.42, "rev-vdW-DF2": -1.36, "optB88-vdW": -1.7, "HSE06-D3(BJ)": -1.54, "ωB97M-V": -1.47, "spread": "0.34 eV (24%)"}, "vibrations": "calculated", "desorption": {"log10_prefactor_per_second_at_250_C": 20.5, "log10_rate_constant_per_second": {"r²SCAN+rVV10": [4.8, 7.8, 9.9], "rev-vdW-DF2": [5.6, 8.5, 10.4], "optB88-vdW": [1.5, 5.2, 7.6], "HSE06-D3(BJ)": [3.4, 6.7, 8.9], "ωB97M-V": [4.3, 7.4, 9.5], "spread": [4.1, 3.3, 2.8]}}}, "fastest_reaction_by_r²SCAN+rVV10_at_250_C": {"equation": "O–H* + Si(nPr)(OMe)₃ → O–Si(nPr)(OMe)₂* + MeOH", "sort": "exchange of its OMe with the face's O–H", "lengths_at_its_top_Å": {"O–H, parting": 1.36, "Si–O, parting": 1.78, "H–O, forming": 1.08, "Si–O, forming": 2.09}, "barrier_eV": {"r²SCAN+rVV10": 1.37, "rev-vdW-DF2": 1.32, "optB88-vdW": 1.45, "HSE06-D3(BJ)": 1.47, "ωB97M-V": 1.46, "spread": "0.15 eV (11%)"}, "reaction_energy_with_the_by_product_in_the_gas_eV": {"r²SCAN+rVV10": -0.9, "rev-vdW-DF2": -0.85, "optB88-vdW": -1.02, "HSE06-D3(BJ)": -1.0}, "desorption_barrier_of_the_by_product_eV": {"r²SCAN+rVV10": 0.4, "rev-vdW-DF2": 0.32, "optB88-vdW": 0.43, "HSE06-D3(BJ)": 0.33, "ωB97M-V": 0.39, "spread": "0.11 eV (27%)"}, "vibrations": "calculated", "log10_prefactor_per_second_at_250_C": 12.0}}}, "inhibitor_layers": {"oxidised Mo": {"form": "a layer of SiC₅H₁₃O₂ and CH₃O from Si(nPr)(OMe)₃, held by Si–O bonds (Si(nPr)(OMe)₃ → SiC₅H₁₃O₂* + CH₃O*)", "doubts": ["Some of these results are doubtful; see the notes after them."], "molecules_in_the_cell": 2, "molecules_per_nm2": 1.4, "height_Å": 3.7, "bonds_to_the_face_of_its_largest_fragment": {"Si–O": {"for_each_molecule": 1.0, "mean_Å": 1.67}}, "share_of_the_face_hidden_from_above": 0.75, "widest_opening_from_above_Å": 2.5, "widest_opening_with_one_missing_Å": 7.3, "face's_protons_left_in_the_cell": {"O–H": 6}, "energy_of_adding_the_first_eV": {"r²SCAN+rVV10": -1.06, "rev-vdW-DF2": -0.92, "optB88-vdW": -1.27, "HSE06-D3(BJ)": -1.04, "ωB97M-V": -0.96, "spread": "0.35 eV (33%)"}, "notes_on_the_results": {"doubts": ["The relaxation of the cell with 2 molecules stopped with a force of 0.11 eV/Å.", "D3's coefficients for Mo switch near these structures, by a step of about 0.17 eV for each such atom, so HSE06-D3(BJ)'s values are less sure."]}}, "SiO₂": {"form": "a layer of SiC₅H₁₃O₂ from Si(nPr)(OMe)₃, held by Si–O bonds, in place of some of the face's H (Si(nPr)(OMe)₃ + H* → SiC₅H₁₃O₂* + CH₄O)", "molecules_in_the_cell": 4, "molecules_per_nm2": 2.8, "bonds_to_the_face": {"Si–O": {"for_each_molecule": 1.0, "mean_Å": 1.64}}, "hydrogen_bonds": {"the face's O–H to its O": {"for_each_molecule": 0.2, "mean_Å": 1.66}}, "share_of_the_face_hidden_from_above": 0.97, "widest_opening_from_above_Å": 0.7, "widest_opening_with_one_missing_Å": 4.2, "face's_protons_left_in_the_cell": {"O–H": 2}, "energy_of_adding_the_first_eV": {"r²SCAN+rVV10": -0.97, "rev-vdW-DF2": -0.94, "optB88-vdW": -1.12, "HSE06-D3(BJ)": -1.1, "ωB97M-V": -1.0, "spread": "0.18 eV (19%)"}, "loss_by_heat": {"equation": "C₅H₁₃O₂Si* + H* → C₃H₈ + C₂H₆O₂Si*", "doubts": ["The step C₅H₁₃O₂Si* + H* → C₃H₈ + C₂H₆O₂Si* uses up a cell's 2 remaining acidic H, so by itself it can take at most 2 of its 4 molecules, and only thins the layer.", "Some of these results are doubtful; see the notes after them."], "top_eV": {"r²SCAN+rVV10": 2.6, "rev-vdW-DF2": 2.54, "optB88-vdW": 2.65, "HSE06-D3(BJ)": 2.67, "ωB97M-V": 2.79, "spread": "0.25 eV (10%)"}, "reaction_energy_with_the_by_product_in_the_gas_eV": {"r²SCAN+rVV10": -0.63, "rev-vdW-DF2": -0.66, "optB88-vdW": -0.49, "HSE06-D3(BJ)": -0.66, "ωB97M-V": -0.55, "spread": "0.17 eV (27%)"}, "vibrations": "calculated", "log10_rate_per_molecule_per_second": {"r²SCAN+rVV10": [-17.2, -11.5, -7.6], "rev-vdW-DF2": [-16.5, -10.9, -7.1], "optB88-vdW": [-17.7, -11.9, -8.0], "HSE06-D3(BJ)": [-17.9, -12.1, -8.1], "ωB97M-V": [-19.4, -13.3, -9.1], "spread": [2.0]}, "notes_on_the_results": {"doubts": ["A stretch of its way has no located saddle, and a higher one may lie there.", "The step C₅H₁₃O₃Si* + H* → C₅H₁₄O₃Si uses up a cell's 2 remaining acidic H, so by itself it can take at most 2 of its 4 molecules, and only thins the layer.", "The layer is crowded, in that its weakest molecule gains 0.3 eV less than a lone one in r²SCAN+rVV10. Any one molecule's loss can relieve that, so a fast loss may only thin the layer."]}}, "loss_by_H₂": {"equation": "C₅H₁₃O₂Si* + H₂ → C₅H₁₄O₂Si + H*", "doubts": ["Some of these results are doubtful; see the notes after them."], "top_eV": {"r²SCAN+rVV10": 2.55, "rev-vdW-DF2": 2.5, "optB88-vdW": 2.57, "HSE06-D3(BJ)": 2.55, "ωB97M-V": 2.64, "spread": "0.14 eV (5%)"}, "reaction_energy_with_the_by_product_in_the_gas_eV": {"r²SCAN+rVV10": 2.1, "rev-vdW-DF2": 1.87, "optB88-vdW": 2.33, "HSE06-D3(BJ)": 1.99, "ωB97M-V": 2.19, "spread": "0.46 eV (22%)"}, "vibrations": "calculated", "log10_rate_per_molecule_per_second": {"r²SCAN+rVV10": [-28.0, -22.1, -18.1], "rev-vdW-DF2": [-27.4, -21.6, -17.6], "optB88-vdW": [-28.2, -22.2, -18.2], "HSE06-D3(BJ)": [-28.0, -22.1, -18.0], "ωB97M-V": [-29.0, -22.9, -18.7], "spread": [1.6, 1.3, 1.1]}, "notes_on_the_results": {"doubts": ["This is of H₂'s binding. No bound state of the whole molecule was found.", "The layer is crowded, in that its weakest molecule gains 0.3 eV less than a lone one in r²SCAN+rVV10. Any one molecule's loss can relieve that, so a fast loss may only thin the layer."]}}, "notes_on_the_results": {"doubts": ["By r²SCAN+rVV10 this form wouldn't be taken up in 100 s at 100 Pa and then stay for a second, between 100 and 300 °C, so the layer may not form."]}}}, "precursor_on_a_full_layer": {"oxidised Mo": "It wasn't calculated, since this layer isn't shown to stay at any of these temperatures, by any of the methods.", "SiO₂": {"note": "These take the layer as given, though r²SCAN+rVV10 doesn't show it to stay at 150 or 250 or 350 °C.", "cell": "1.45 nm², with 181 atoms in the slab and its layer, 1×1 k-points and a cutoff of 540 eV", "whole_molecule": {"held_by": "no bond or hydrogen bond, going by distances", "shortest_distances_Å": {"its H to an inhibitor's O": 2.31}, "bader_charge_of_the_bound_molecule_e": -0.01, "binding_energy_eV": {"r²SCAN+rVV10": -0.45, "rev-vdW-DF2": -0.4, "optB88-vdW": -0.62, "HSE06-D3(BJ)": -0.46, "ωB97M-V": -0.5, "spread": "0.22 eV (49%)"}, "vibrations": "estimated", "desorption": {"log10_rate_constant_per_second": {"r²SCAN+rVV10": ["at once", "at once", "at once"], "rev-vdW-DF2": ["at once", "at once", "at once"], "optB88-vdW": [11.5, 12.7, "at once"], "HSE06-D3(BJ)": ["at once", "at once", "at once"], "ωB97M-V": [12.9, "at once", "at once"]}}}, "fastest_reaction_by_r²SCAN+rVV10_at_250_C": {"equation": "[C₅H₁₃O₂Si]* + Ru(tmm)(CO)₃ → [C₅H₁₃O₂Si]Ru(tmm)(CO)₂* + CO, where the inhibitor's group is in square brackets", "doubts": ["Some of these results are doubtful; see the notes after them."], "sort": "an attack at a lone pair of the inhibitor's O", "lengths_at_its_top_Å": {"Ru–C, parting": 2.89, "Ru–O, forming": 2.84}, "barrier_eV": {"r²SCAN+rVV10": 1.73, "rev-vdW-DF2": 1.77, "optB88-vdW": 1.65, "HSE06-D3(BJ)": 1.81, "ωB97M-V": 1.56, "spread": "0.25 eV (14%)"}, "reaction_energy_with_the_by_product_in_the_gas_eV": {"r²SCAN+rVV10": 1.23, "rev-vdW-DF2": 1.31, "optB88-vdW": 1.04, "HSE06-D3(BJ)": 1.27, "ωB97M-V": 0.89, "spread": "0.42 eV (34%)"}, "desorption_barrier_of_the_by_product_eV": {"r²SCAN+rVV10": 0.12, "rev-vdW-DF2": 0.07, "optB88-vdW": 0.14, "HSE06-D3(BJ)": 0.09, "ωB97M-V": 0.12, "spread": "0.07 eV (58%)"}, "vibrations": "estimated", "log10_prefactor_per_second_at_250_C": 13.0, "notes_on_the_results": {"doubts": ["Its saddle wasn't followed down to the reactants and the products."]}}, "log10_rate_of_the_fastest_reaction_per_site_per_second": {"r²SCAN+rVV10": [-16.6, -13.6, -11.5], "rev-vdW-DF2": [-17.6, -14.4, -12.2], "optB88-vdW": [-13.6, -11.2, -9.5], "HSE06-D3(BJ)": [-17.5, -14.3, -12.1], "ωB97M-V": [-13.9, -11.4, -9.6], "spread": [4.0, 3.2, 2.7]}}}, "precursor_on_a_layer_with_one_molecule_missing": {"oxidised Mo": "It wasn't calculated, since this layer isn't shown to stay at any of these temperatures, by any of the methods.", "SiO₂": {"note": "These take the layer as given, though r²SCAN+rVV10 doesn't show it to stay at 150 or 250 or 350 °C.", "cell": "1.45 nm², with 161 atoms in the slab and its layer, 1×1 k-points and a cutoff of 540 eV", "whole_molecule": {"held_by": "no bond or hydrogen bond, going by distances", "height_of_its_Ru_above_the_undisturbed_layer's_highest_heavy_atom_Å": -0.2, "bader_charge_of_the_bound_molecule_e": -0.01, "binding_energy_eV": {"r²SCAN+rVV10": -0.84, "rev-vdW-DF2": -0.77, "optB88-vdW": -1.09, "HSE06-D3(BJ)": -0.84, "ωB97M-V": -0.88, "spread": "0.32 eV (38%)"}, "vibrations": "estimated", "desorption": {"log10_prefactor_per_second_at_250_C": 17.6, "log10_rate_constant_per_second": {"r²SCAN+rVV10": [8.9, 10.6, 11.7], "rev-vdW-DF2": [9.7, 11.2, 12.2], "optB88-vdW": [6.0, 8.2, 9.7], "HSE06-D3(BJ)": [8.8, 10.5, 11.6], "ωB97M-V": [8.4, 10.2, 11.4], "spread": [3.7, 3.0, 2.5]}}}, "log10_rate_of_the_fastest_reaction_per_site_per_second": {"r²SCAN+rVV10": [-11.2, -11.5, -9.8], "rev-vdW-DF2": [-13.8, -13.3, -11.3], "optB88-vdW": [-8.3, -9.0, -7.7], "HSE06-D3(BJ)": [-12.9, -12.6, -10.7], "ωB97M-V": [-10.4, -9.3, -8.0], "spread": [5.5, 4.3, 3.6]}, "other_reactions": [{"equation": "O–H* + Ru(tmm)(CO)₃ → O–Ru(CO)₃(tmm·H)*", "doubts": ["Some of these results are doubtful; see the notes after them."], "r²SCAN+rVV10": {"reaction_energy_eV": -0.36}, "notes_on_the_results": {"doubts": ["At 250 °C its product mostly falls back.", "Its saddle wasn't followed down to the reactants and the products."]}}, {"equation": "[C₅H₁₃O₂Si]* + Ru(tmm)(CO)₃ → [C₅H₁₃O₂Si]Ru(tmm)(CO)₂* + CO, where the inhibitor's group is in square brackets", "doubts": ["Some of these results are doubtful; see the notes after them."], "r²SCAN+rVV10": {"reaction_energy_with_the_by_product_in_the_gas_eV": 1.01}, "notes_on_the_results": {"doubts": ["Its saddle wasn't followed down to the reactants and the products."]}}]}}, "comparison": {"about": "These are calculated steps on ideal slabs, and no forecast of whether or where a film grows, even where the methods agree. A rule that we built on such steps called 22 of 50 published cases of selective deposition rightly (44%), where always saying “no selectivity” gets 25. What follows comes from the same states as the rates above. The precursor's uptake is how often an empty site gains it for at least a second. Where the bound molecule stays that long, every collision is assumed to count, less any that a calculated saddle before that state turns back. Otherwise it's the collisions times the chance of its likeliest reaction that leaves its central atom there. It has a range where a product can fall back or carry that atom off, or where the whole molecule, if it ignored its neighbours, would fill most sites but leaves within a second, as the further step that uses that state up takes a second or no time. Where r²SCAN+rVV10 has a by-product leave within that second, its calculated exit is the further step, and gives no range. By our own criterion the inhibitor stays where a lone molecule takes the layer's form within 100 s at 100 Pa, and then can't return to the gas within a second. A form that loses an H to a metal, or an acidic one to a bare metallic nitride's N or a metal's adsorbed O (whose hop to the metal is assumed), stays instead unless it's over 0.2 eV uphill in free energy, with that H adsorbed or gone as H₂ at 0.1 Pa, and always where we lack the H's energy. The layer is then taken to be complete, unless heat removes one of its molecules, or takes one over the top of a scission on a metal (other than a β hydrogen's), within a second, which may only thin it, and the precursor then has no rate. Nor has it where a form that wouldn't last crosses such a top, or loses one of two fragments other than H, sooner than it returns to the gas. Otherwise, where no form stays the surface is taken to be clean, though a few molecules may still break there, and where only another form does, whose layer wasn't calculated, the precursor has no rate. A layer is full by our own cut-off on what a further molecule gains, and a missing molecule's site is as it was before the inhibitor came. Further bonds, cross-links and reactions of a molecule's leftover ligands are left out, and only a few sorts of loss were searched. A form that has given off a by-product is assumed not to return, though on a hydroxylated oxide it might, by taking a neighbouring OH's proton.", "the_inhibitor's_fate": {"oxidised Mo": {"rev-vdW-DF2": ["doesn't stay", "doesn't stay", "doesn't stay"], "optB88-vdW": ["stays in another form", "stays in another form", "stays in another form"], "ωB97M-V": ["doesn't stay", null, null]}, "SiO₂": {"r²SCAN+rVV10": ["reacts too slowly to stay", "reacts too slowly to stay", "reacts too slowly to stay"], "rev-vdW-DF2": ["reacts too slowly to stay", "reacts too slowly to stay", "reacts too slowly to stay"], "optB88-vdW": ["reacts too slowly to stay", "stays", "stays"], "HSE06-D3(BJ)": ["reacts too slowly to stay", "reacts too slowly to stay", "reacts too slowly to stay"], "ωB97M-V": ["reacts too slowly to stay", "reacts too slowly to stay", "reacts too slowly to stay"]}}, "log10_of_the_precursor's_uptake_on_oxidised Mo_over_that_on_SiO₂": {"without the inhibitor": {"r²SCAN+rVV10": ["0.5 to 4.7"], "rev-vdW-DF2": [1.7, "0.9 to 2.7", "-1.0 to 5.1"], "optB88-vdW": [-0.1, "0.0 to 1.7", "-1.5 to 3.8"], "HSE06-D3(BJ)": [2.7, "2.1 to 3.6", "0.1 to 5.5"]}}, "at_250_C": {"without the inhibitor": "By r²SCAN+rVV10, on oxidised Mo the precursor is taken up by reacting (O–H* + Ru(tmm)(CO)₃ → O–Ru(CO)₃(tmm·H)*), at about 10^-1 s⁻¹. On oxidised Mo a reaction whose path wasn't found could be faster. On SiO₂ the precursor is taken up by reacting (O–H* + Ru(tmm)(CO)₃ → O–Ru(CO)₃(tmm·H)*), at about 10^-4 s⁻¹. Its calculated uptake is at least tenfold faster on oxidised Mo by r²SCAN+rVV10 and HSE06-D3(BJ), but left undecided between the two by rev-vdW-DF2 and optB88-vdW."}}}